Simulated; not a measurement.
{"formula": "Pt3Au2", "space_group": "R-3m", "property": "Bader charges", "method": {"name": "r²SCAN, with Bader's analysis of the density", "program": "our DFT code", "known_error": "In our tests on over 100 crystals, our DFT code's and VASP's mean charges of an element differed by 0.01 e in the median, and by about 0.3 e at most, in perchlorates, where our DFT code's match a calculation with all the electrons."}, "notes": ["A Bader charge is not an oxidation state: in a salt it's usually smaller, and in an alloy it also counts how the atoms share the space.", "Our own script averages the atoms' charges, and gives any maximum of the density on a bond between two like atoms of a non-metal or metalloid to those atoms.", "Electrons between the atoms, as in an electride, count as an atom's unless the density has a maximum there.", "The values leave out spin–orbit coupling."], "structure": {"cell": {"a": 2.813, "c": 35.239}, "sites": [["Pt", "3a", 0, 0, 0], ["Pt", "6c", 0, 0, 0.1991], ["Au", "6c", 0, 0, 0.4006]], "relaxed_in": "r²SCAN", "starting_structure": "a calculated one from the Alexandria database"}, "values": {"mean_charges_e": {"Pt": -0.04, "Au": 0.05}, "mean_basin_volumes_Å3": {"Pt": 16.2, "Au": 16.0}}, "ground_state": {"method": "r²SCAN", "program": "our DFT code", "energy_above_hull_meV_per_atom": 34, "magnetic_order": "none"}, "run_times": {"this_property": ["Our DFT code, r²SCAN single point with Bader charges (5 atoms, 1,568 k-points): 17 s on 4 vCPUs (AMD EPYC)."]}}